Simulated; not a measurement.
{"formula": "RhIrSe6", "space_group": "P-1", "property": "Bader charges", "method": {"name": "r²SCAN, with Bader's analysis of the density", "program": "our DFT code", "known_error": "In our tests on over 100 crystals, our DFT code's and VASP's mean charges of an element differed by 0.01 e in the median, and by about 0.3 e at most, in perchlorates, where our DFT code's match a calculation with all the electrons."}, "notes": ["A Bader charge is not an oxidation state: in a salt it's usually smaller, and in an alloy it also counts how the atoms share the space.", "Our own script averages the atoms' charges, and gives any maximum of the density on a bond between two like atoms of a non-metal or metalloid to those atoms.", "Electrons between the atoms, as in an electride, count as an atom's unless the density has a maximum there.", "The values leave out spin–orbit coupling."], "caution": "The crystal's structure or ground state is in some doubt; see the notes after the results.", "values": {"mean_charges_e": {"Rh": 0.29, "Ir": 0.22, "Se": -0.08}, "mean_basin_volumes_Å3": {"Rh": 15.7, "Ir": 18.0, "Se": 21.9}}, "structure": {"cell": {"a": 5.959, "b": 6.031, "c": 6.073, "alpha": 118.5, "beta": 114.47, "gamma": 93.54}, "sites": [["Rh", "1a", 0, 0, 0], ["Ir", "1e", 0.5, 0.5, 0], ["Se", "2i", 0.1849, 0.6953, 0.1337], ["Se", "2i", 0.2975, 0.4221, 0.5028], ["Se", "2i", 0.3089, 0.0374, 0.8403]], "relaxed_in": "r²SCAN", "starting_structure": "a calculated one from the Alexandria database"}, "ground_state": {"method": "r²SCAN", "program": "our DFT code", "energy_above_hull_meV_per_atom": 67, "magnetic_order": "none"}, "notes_on_the_results": {"notes": ["The remaining notes are on the crystal's structure and ground state.", "The ground state's bands, in r²SCAN, touch or overlap only slightly, and that functional can close a real gap."]}, "run_times": {"this_property": ["Our DFT code, r²SCAN single point with Bader charges (8 atoms, 576 k-points): 21 s on 16 vCPUs (AMD EPYC)."]}}